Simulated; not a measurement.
{"formula": "Zr8O2N3", "space_group": "C2/m", "property": "optical response and colour of a metal", "method": {"name": "r²SCAN", "program": "dft", "known_error": "In our tests on 21 metals, its reflectance near 633 nm missed the measured one by 4 percentage points in the median, but by 19 to 28 in copper, TiN and AuAl₂, and in an earlier test by 38 in VN."}, "notes": ["The spectrum is that of independent particles, without local fields or spin–orbit coupling. The free electrons' damping isn't calculated, but taken as 0.1 eV. The transitions between bands are smeared by 0.1 eV, and their lifetimes, which would smooth peaks and dips, are left out.", "A reflectance is a flat surface's at normal incidence, and the colour is that of its mirror reflection in daylight. They and ε are means over polarisations. The film is free-standing and has that mean ε, and the sunlight is AM1.5G. The sphere is far smaller than the wavelength, and a value for a range is a mean over photon energy.", "The lowest plasmon is taken as the first energy at which ε₁ rises through zero with an ε₂ under 2, or under 5 if that zero is sharp. The strongest peak of energy loss can lie far higher. Over 8 eV ε₁ often grazes zero, so the plasmon can be many eV wide, and another zero could have counted. Its energy hasn't been tested against measurement."], "structure": {"cell": {"a": 10.488, "b": 6.536, "c": 5.626, "beta": 90.71}, "sites": [["Zr", "4i", 0.1213, 0, 0.6718], ["Zr", "4i", 0.3789, 0, 0.3338], ["Zr", "8j", 0.1243, 0.2444, 0.1686], ["O", "4i", 0.2587, 0, 0.9947], ["N", "2a", 0, 0, 0], ["N", "4h", 0, 0.2474, 0.5]], "relaxed_in": "r²SCAN", "starting_structure": "a calculated one from the Alexandria database"}, "values": {"unscreened_plasma_energy_of_free_electrons_eV": 2.73, "least_unscreened_plasma_energy_over_polarisations_eV": 2.29, "polarisation_of_plasmon_and_onset": "in the direction in which the crystal conducts best", "lowest_plasmon_eV": 14.52, "interband_onset_eV": null, "reflectance_percent": {"450 nm": 44, "550 nm": 45, "633 nm": 49, "650 nm": 50}, "permittivity_at_633_nm": {"ε1": 1.5, "ε2": 17}, "interband_ε2": {"0.5 eV": 46, "0.75 eV": 36, "1 eV": 29, "1.25 eV": 19, "1.5 eV": 20, "2 eV": 16, "3 eV": 12, "5 eV": 8.0}, "colour_CIELAB": {"L*": 74, "a*": 2, "b*": 2, "C*": 3}, "sunlight_absorbed_by_an_opaque_piece_percent": 49, "daylight_through_a_10_nm_film_percent": 31, "width_of_hyperbolic_range_eV": 0.0, "absorption_of_a_small_sphere_in_water_um2_per_um3": {"400 to 700 nm": 17, "700 to 1350 nm": 6.2}, "mean_interband_ε2_from_800_to_2500_nm": 28}, "ground_state": {"method": "r²SCAN", "program": "dft", "energy_above_hull_meV_per_atom": 49, "magnetic_order": "none"}, "notes_on_the_results": {"notes": ["The free electrons' plasma energy is 2.73 eV (3.2 nearly perpendicular to the bc plane, 2.6 along b and 2.3 at 5° from c). The plasmon is given for light polarised in the direction in which the crystal conducts best. That polarisation's ε₁ first rises through zero at 2.19 eV, but with an ε₂ of 15 that is too damped to count as a plasmon. The lowest zero that is sharp, or has little loss, is the plasmon at 14.52 eV.", "For light polarised in the direction in which the crystal conducts best, the ε₂ of the transitions between bands is already over 1 at 0.3 eV, the lowest energy that is looked at, so no onset is given. A clear window, in which it stays under 1 just above the plasmon, is looked for only where the plasmon lies under 5 eV.", "At 633 nm, by axis, ε is −0.44 + 16i at 10° from a, 2.3 + 18i along b and 2.7 + 16i at 11° from c.", "The absorption of a small sphere of it in water has no strong, clear peak between 0.5 and 5 eV, but rises to 46 μm² per μm³ by 5 eV. The sphere's plasmon needs ε₁ near −3.5 and a small ε₂.", "From 0.49 eV to 2.19 eV, ε₁ is negative for one polarisation and positive for another, and that is the widest of several such stretches. But to count as hyperbolic it has to be larger in size than ε₂ in both, and no such range is 0.05 eV wide. Within that stretch it comes nearest at 1.20 eV, where ε is −6.0 + 22i at 24° from a and 4.7 + 17i along b."]}, "run_times": {"this_property": ["r²SCAN single point with independent-particle optics (13 atoms, 360 k-points, 99 empty bands): 21 min on 16 vCPUs (AMD EPYC)."]}}